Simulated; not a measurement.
{"formula": "LaTaO4", "space_group": "Pbca", "property": "infrared spectrum", "method": {"name": "r²SCAN, from the harmonic vibrations at Γ and the Born charges", "program": "dft", "known_error": "In our tests of r²SCAN on 200 measured infrared and Raman lines of 41 crystals, half of the frequencies were within 1.6% and nine in ten within 7%, soft ones worst, but no intensity was compared with a measurement."}, "notes": ["By symmetry, the optical modes are 18Ag + 18B1g + 18B2g + 18B3g, seen in Raman spectra alone; 17B1u + 17B2u + 17B3u, seen in infrared spectra alone; and 18Au, seen in neither.", "Only a few kinds of bond are examined in naming a mode's motion, so it may also stretch others.", "The lines are at their harmonic, transverse frequencies, and a negative one is imaginary. Stability away from Γ wasn't calculated. Intensities are areas, averaged over directions and for a mole of the formula as it's written. A relative one has the largest as 100, and is null where symmetry forbids the line. Brackets give the direction of the field that is absorbed. Only the main shares of the kinetic energy are given.", "The values leave out spin–orbit coupling.", "The remaining notes are on the crystal's structure and ground state.", "A real form can lie above another if it is made at high pressure or temperature. DFT can also misrank two forms, as r²SCAN puts rutile above anatase, and hcp Co above bcc.", "In a wide-gap oxide of Ti, V, Nb, Ta, Mo or W, the gap in r²SCAN is typically 0 to 15% below the measured edge of absorption, by our tests."], "caution": "Some of these results are doubtful; see the notes after them.", "structure": {"cell": {"a": 7.523, "b": 7.962, "c": 11.1}, "sites": [["La", "8c", 0.247, 0.1275, 0.0262], ["Ta", "8c", 0.0003, 0.6156, 0.7503], ["O", "8c", 0.0021, 0.1265, 0.2472], ["O", "8c", 0.07, 0.122, 0.5801], ["O", "8c", 0.0685, 0.6266, 0.5793], ["O", "8c", 0.2499, 0.126, 0.8067]], "relaxed_in": "r²SCAN", "starting_structure": "a calculated one from the Materials Project"}, "values": {"infrared_active_lines": 51, "strongest_line_cm-1": null, "as_calculated_for_the_unstable_structure": {"strongest_line_cm-1": 189, "its_intensity_km_per_mol": 1618, "total_intensity_km_per_mol": 8712, "highest_polar_longitudinal_frequency_cm-1": 914, "lines": [{"frequency_cm-1": -89, "symmetry": "Au", "relative_intensity": null, "raman_active": false, "kinetic_energy": "O 83%"}, {"frequency_cm-1": -88, "symmetry": "B2g", "relative_intensity": null, "raman_active": true, "kinetic_energy": "O 85%"}, {"frequency_cm-1": 7, "symmetry": "Ag", "relative_intensity": null, "raman_active": true, "kinetic_energy": "La 68%, O 29%"}, {"frequency_cm-1": 9, "symmetry": "B1g", "relative_intensity": null, "raman_active": true, "kinetic_energy": "Ta 59%, O 41%"}, {"frequency_cm-1": 17, "symmetry": "B2u (∥ b)", "relative_intensity": 0, "raman_active": false, "kinetic_energy": "La 67%, O 28%"}, {"frequency_cm-1": 36, "symmetry": "B3u (∥ a)", "relative_intensity": 11, "raman_active": false, "kinetic_energy": "O 41%, La 30%, Ta 28%"}, {"frequency_cm-1": 42, "symmetry": "Ag", "relative_intensity": null, "raman_active": true, "kinetic_energy": "Ta 87%"}, {"frequency_cm-1": 51, "symmetry": "Au", "relative_intensity": null, "raman_active": false, "kinetic_energy": "Ta 98%"}, {"frequency_cm-1": 53, "symmetry": "B2g", "relative_intensity": null, "raman_active": true, "kinetic_energy": "Ta 99%"}, {"frequency_cm-1": 55, "symmetry": "B2g", "relative_intensity": null, "raman_active": true, "kinetic_energy": "La 44%, O 34%, Ta 22%"}, {"frequency_cm-1": 57, "symmetry": "B1g", "relative_intensity": null, "raman_active": true, "kinetic_energy": "La 74%, Ta 23%"}, {"frequency_cm-1": 60, "symmetry": "Au", "relative_intensity": null, "raman_active": false, "kinetic_energy": "La 46%, O 35%, Ta 20%"}, {"frequency_cm-1": 78, "symmetry": "B2u (∥ b)", "relative_intensity": 11, "raman_active": false, "kinetic_energy": "Ta 50%, La 44%"}, {"frequency_cm-1": 80, "symmetry": "Ag", "relative_intensity": null, "raman_active": true, "kinetic_energy": "Ta 89%"}, {"frequency_cm-1": 80, "symmetry": "B2u (∥ b)", "relative_intensity": 0, "raman_active": false, "kinetic_energy": "Ta 90%"}, {"frequency_cm-1": 82, "symmetry": "B3g", "relative_intensity": null, "raman_active": true, "kinetic_energy": "La 70%, Ta 22%"}, {"frequency_cm-1": 86, "symmetry": "Au", "relative_intensity": null, "raman_active": false, "kinetic_energy": "La 98%"}, {"frequency_cm-1": 89, "symmetry": "B3g", "relative_intensity": null, "raman_active": true, "kinetic_energy": "La 92%"}, {"frequency_cm-1": 89, "symmetry": "B1u (∥ c)", "relative_intensity": 0, "raman_active": false, "kinetic_energy": "La 95%"}, {"frequency_cm-1": 92, "symmetry": "B1u (∥ c)", "relative_intensity": 0, "raman_active": false, "kinetic_energy": "La 96%"}, {"frequency_cm-1": 103, "symmetry": "B3u (∥ a)", "relative_intensity": 0, "raman_active": false, "kinetic_energy": "Ta 60%, La 30%"}, {"frequency_cm-1": 105, "symmetry": "B1g", "relative_intensity": null, "raman_active": true, "kinetic_energy": "Ta 65%, O 25%"}, {"frequency_cm-1": 112, "symmetry": "Ag", "relative_intensity": null, "raman_active": true, "kinetic_energy": "La 89%"}, {"frequency_cm-1": 112, "symmetry": "B1u (∥ c)", "relative_intensity": 17, "raman_active": false, "kinetic_energy": "O 43%, La 38%, Ta 20%"}, {"frequency_cm-1": 112, "symmetry": "B3g", "relative_intensity": null, "raman_active": true, "kinetic_energy": "La 99%"}, {"frequency_cm-1": 114, "symmetry": "B1g", "relative_intensity": null, "raman_active": true, "kinetic_energy": "La 92%"}, {"frequency_cm-1": 116, "symmetry": "B3g", "relative_intensity": null, "raman_active": true, "kinetic_energy": "Ta 60%, O 21%, La 19%"}, {"frequency_cm-1": 116, "symmetry": "B3u (∥ a)", "relative_intensity": 0, "raman_active": false, "kinetic_energy": "La 92%"}, {"frequency_cm-1": 121, "symmetry": "B2g", "relative_intensity": null, "raman_active": true, "kinetic_energy": "La 68%, Ta 30%"}, {"frequency_cm-1": 122, "symmetry": "Au", "relative_intensity": null, "raman_active": false, "kinetic_energy": "La 64%, Ta 30%"}, {"frequency_cm-1": 125, "symmetry": "Ag", "relative_intensity": null, "raman_active": true, "kinetic_energy": "La 96%"}, {"frequency_cm-1": 135, "symmetry": "Ag", "relative_intensity": null, "raman_active": true, "kinetic_energy": "O 54%, Ta 27%, La 19%"}, {"frequency_cm-1": 147, "symmetry": "B2g", "relative_intensity": null, "raman_active": true, "kinetic_energy": "La 91%"}, {"frequency_cm-1": 148, "symmetry": "B2u (∥ b)", "relative_intensity": 0, "raman_active": false, "kinetic_energy": "O 64%, La 20%, Ta 16%"}, {"frequency_cm-1": 164, "symmetry": "B2u (∥ b)", "relative_intensity": 8, "raman_active": false, "kinetic_energy": "La 81%, O 18%"}, {"frequency_cm-1": 164, "symmetry": "Ag", "relative_intensity": null, "raman_active": true, "kinetic_energy": "O 94%"}, {"frequency_cm-1": 166, "symmetry": "B2u (∥ b)", "relative_intensity": 54, "raman_active": false, "kinetic_energy": "O 73%, La 20%"}, {"frequency_cm-1": 170, "symmetry": "B3g", "relative_intensity": null, "raman_active": true, "kinetic_energy": "O 52%, Ta 40%"}, {"frequency_cm-1": 177, "symmetry": "B2u (∥ b)", "relative_intensity": 3, "raman_active": false, "kinetic_energy": "Ta 67%, O 20%"}, {"frequency_cm-1": 178, "symmetry": "B3u (∥ a)", "relative_intensity": 1, "raman_active": false, "kinetic_energy": "La 88%"}, {"frequency_cm-1": 178, "symmetry": "B1g", "relative_intensity": null, "raman_active": true, "kinetic_energy": "La 97%"}, {"frequency_cm-1": 185, "symmetry": "Ag", "relative_intensity": null, "raman_active": true, "kinetic_energy": "Ta 66%, O 21%"}, {"frequency_cm-1": 186, "symmetry": "Au", "relative_intensity": null, "raman_active": false, "kinetic_energy": "O 49%, Ta 28%, La 22%"}, {"frequency_cm-1": 189, "symmetry": "B3u (∥ a)", "relative_intensity": 100, "raman_active": false, "kinetic_energy": "O 79%, Ta 20%"}, {"frequency_cm-1": 189, "symmetry": "B2g", "relative_intensity": null, "raman_active": true, "kinetic_energy": "O 51%, La 41%"}, {"frequency_cm-1": 190, "symmetry": "B1u (∥ c)", "relative_intensity": 7, "raman_active": false, "kinetic_energy": "Ta 47%, O 34%, La 18%"}, {"frequency_cm-1": 194, "symmetry": "B2g", "relative_intensity": null, "raman_active": true, "kinetic_energy": "O 52%, Ta 30%, La 18%"}, {"frequency_cm-1": 194, "symmetry": "Au", "relative_intensity": null, "raman_active": false, "kinetic_energy": "O 53%, La 37%"}, {"frequency_cm-1": 202, "symmetry": "B1g", "relative_intensity": null, "raman_active": true, "kinetic_energy": "Ta 57%, O 40%"}, {"frequency_cm-1": 203, "symmetry": "B1g", "relative_intensity": null, "raman_active": true, "kinetic_energy": "O 74%, Ta 25%"}, {"frequency_cm-1": 206, "symmetry": "B3u (∥ a)", "relative_intensity": 1, "raman_active": false, "kinetic_energy": "Ta 51%, O 37%"}, {"frequency_cm-1": 216, "symmetry": "B3u (∥ a)", "relative_intensity": 0, "raman_active": false, "kinetic_energy": "O 93%"}, {"frequency_cm-1": 225, "symmetry": "B3g", "relative_intensity": null, "raman_active": true, "kinetic_energy": "Ta 75%, O 21%"}, {"frequency_cm-1": 229, "symmetry": "B1u (∥ c)", "relative_intensity": 0, "raman_active": false, "kinetic_energy": "Ta 81%, O 16%"}, {"frequency_cm-1": 232, "symmetry": "B1g", "relative_intensity": null, "raman_active": true, "kinetic_energy": "O 97%"}, {"frequency_cm-1": 234, "symmetry": "Ag", "relative_intensity": null, "raman_active": true, "kinetic_energy": "O 94%"}, {"frequency_cm-1": 234, "symmetry": "B2u (∥ b)", "relative_intensity": 0, "raman_active": false, "kinetic_energy": "O 91%"}, {"frequency_cm-1": 248, "symmetry": "Au", "relative_intensity": null, "raman_active": false, "kinetic_energy": "Ta 53%, O 39%"}, {"frequency_cm-1": 249, "symmetry": "B2g", "relative_intensity": null, "raman_active": true, "kinetic_energy": "Ta 80%"}, {"frequency_cm-1": 251, "symmetry": "Au", "relative_intensity": null, "raman_active": false, "kinetic_energy": "O 67%, Ta 29%"}, {"frequency_cm-1": 259, "symmetry": "B2u (∥ b)", "relative_intensity": 75, "raman_active": false, "kinetic_energy": "O 88%"}, {"frequency_cm-1": 270, "symmetry": "Au", "relative_intensity": null, "raman_active": false, "kinetic_energy": "O 99%"}, {"frequency_cm-1": 275, "symmetry": "B1u (∥ c)", "relative_intensity": 10, "raman_active": false, "kinetic_energy": "O 60%, Ta 35%"}, {"frequency_cm-1": 277, "symmetry": "B3u (∥ a)", "relative_intensity": 0, "raman_active": false, "kinetic_energy": "O 87%"}, {"frequency_cm-1": 283, "symmetry": "B3u (∥ a)", "relative_intensity": 0, "raman_active": false, "kinetic_energy": "O 62%, Ta 35%"}, {"frequency_cm-1": 285, "symmetry": "B3g", "relative_intensity": null, "raman_active": true, "kinetic_energy": "O 87%"}, {"frequency_cm-1": 286, "symmetry": "B3g", "relative_intensity": null, "raman_active": true, "kinetic_energy": "O 87%"}, {"frequency_cm-1": 287, "symmetry": "B1u (∥ c)", "relative_intensity": 0, "raman_active": false, "kinetic_energy": "O 93%"}, {"frequency_cm-1": 289, "symmetry": "B1g", "relative_intensity": null, "raman_active": true, "kinetic_energy": "O 86%"}, {"frequency_cm-1": 293, "symmetry": "B1u (∥ c)", "relative_intensity": 1, "raman_active": false, "kinetic_energy": "O 99%"}, {"frequency_cm-1": 294, "symmetry": "B2u (∥ b)", "relative_intensity": 0, "raman_active": false, "kinetic_energy": "O 99%"}, {"frequency_cm-1": 296, "symmetry": "B3g", "relative_intensity": null, "raman_active": true, "kinetic_energy": "O 95%"}, {"frequency_cm-1": 298, "symmetry": "Ag", "relative_intensity": null, "raman_active": true, "kinetic_energy": "O 100%"}, {"frequency_cm-1": 299, "symmetry": "B2u (∥ b)", "relative_intensity": 0, "raman_active": false, "kinetic_energy": "O 100%"}, {"frequency_cm-1": 301, "symmetry": "B1g", "relative_intensity": null, "raman_active": true, "kinetic_energy": "O 82%"}, {"frequency_cm-1": 314, "symmetry": "B3g", "relative_intensity": null, "raman_active": true, "kinetic_energy": "O 66%, Ta 29%"}, {"frequency_cm-1": 316, "symmetry": "B1u (∥ c)", "relative_intensity": 0, "raman_active": false, "kinetic_energy": "O 88%"}, {"frequency_cm-1": 318, "symmetry": "Ag", "relative_intensity": null, "raman_active": true, "kinetic_energy": "O 98%"}, {"frequency_cm-1": 321, "symmetry": "B2g", "relative_intensity": null, "raman_active": true, "kinetic_energy": "O 94%"}, {"frequency_cm-1": 324, "symmetry": "B3u (∥ a)", "relative_intensity": 0, "raman_active": false, "kinetic_energy": "O 78%, Ta 18%"}, {"frequency_cm-1": 328, "symmetry": "B1g", "relative_intensity": null, "raman_active": true, "kinetic_energy": "O 71%, Ta 17%"}, {"frequency_cm-1": 333, "symmetry": "B1u (∥ c)", "relative_intensity": 0, "raman_active": false, "kinetic_energy": "O 95%"}, {"frequency_cm-1": 334, "symmetry": "B3u (∥ a)", "relative_intensity": 0, "raman_active": false, "kinetic_energy": "O 100%"}, {"frequency_cm-1": 334, "symmetry": "Ag", "relative_intensity": null, "raman_active": true, "kinetic_energy": "O 99%"}, {"frequency_cm-1": 336, "symmetry": "B2g", "relative_intensity": null, "raman_active": true, "kinetic_energy": "O 97%"}, {"frequency_cm-1": 354, "symmetry": "B1u (∥ c)", "relative_intensity": 0, "raman_active": false, "kinetic_energy": "O 91%"}, {"frequency_cm-1": 364, "symmetry": "B2g", "relative_intensity": null, "raman_active": true, "kinetic_energy": "O 94%"}, {"frequency_cm-1": 365, "symmetry": "Au", "relative_intensity": null, "raman_active": false, "kinetic_energy": "O 95%"}, {"frequency_cm-1": 374, "symmetry": "B3g", "relative_intensity": null, "raman_active": true, "kinetic_energy": "O 91%"}, {"frequency_cm-1": 377, "symmetry": "B1u (∥ c)", "relative_intensity": 75, "raman_active": false, "kinetic_energy": "O 70%, Ta 30%"}, {"frequency_cm-1": 386, "symmetry": "B3g", "relative_intensity": null, "raman_active": true, "kinetic_energy": "O 99%"}, {"frequency_cm-1": 386, "symmetry": "B2g", "relative_intensity": null, "raman_active": true, "kinetic_energy": "O 84%"}, {"frequency_cm-1": 386, "symmetry": "Au", "relative_intensity": null, "raman_active": false, "kinetic_energy": "O 83%, Ta 15%"}, {"frequency_cm-1": 400, "symmetry": "B1u (∥ c)", "relative_intensity": 0, "raman_active": false, "kinetic_energy": "O 96%"}, {"frequency_cm-1": 401, "symmetry": "B3u (∥ a)", "relative_intensity": 0, "raman_active": false, "kinetic_energy": "O 96%"}, {"frequency_cm-1": 402, "symmetry": "B1g", "relative_intensity": null, "raman_active": true, "kinetic_energy": "O 100%"}, {"frequency_cm-1": 410, "symmetry": "B2u (∥ b)", "relative_intensity": 0, "raman_active": false, "kinetic_energy": "O 98%"}, {"frequency_cm-1": 412, "symmetry": "Au", "relative_intensity": null, "raman_active": false, "kinetic_energy": "O 100%"}, {"frequency_cm-1": 413, "symmetry": "B2g", "relative_intensity": null, "raman_active": true, "kinetic_energy": "O 99%"}, {"frequency_cm-1": 414, "symmetry": "B3g", "relative_intensity": null, "raman_active": true, "kinetic_energy": "O 92%"}, {"frequency_cm-1": 419, "symmetry": "Ag", "relative_intensity": null, "raman_active": true, "kinetic_energy": "O 99%"}, {"frequency_cm-1": 435, "symmetry": "B1g", "relative_intensity": null, "raman_active": true, "kinetic_energy": "O 91%"}, {"frequency_cm-1": 450, "symmetry": "B3u (∥ a)", "relative_intensity": 23, "raman_active": false, "kinetic_energy": "O 96%", "motion": "stretches Ta–O"}, {"frequency_cm-1": 456, "symmetry": "B3g", "relative_intensity": null, "raman_active": true, "kinetic_energy": "O 92%"}, {"frequency_cm-1": 472, "symmetry": "Ag", "relative_intensity": null, "raman_active": true, "kinetic_energy": "O 100%"}, {"frequency_cm-1": 486, "symmetry": "Au", "relative_intensity": null, "raman_active": false, "kinetic_energy": "O 97%"}, {"frequency_cm-1": 494, "symmetry": "Ag", "relative_intensity": null, "raman_active": true, "kinetic_energy": "O 93%", "motion": "stretches Ta–O"}, {"frequency_cm-1": 498, "symmetry": "B2g", "relative_intensity": null, "raman_active": true, "kinetic_energy": "O 97%"}, {"frequency_cm-1": 501, "symmetry": "B2u (∥ b)", "relative_intensity": 0, "raman_active": false, "kinetic_energy": "O 94%", "motion": "stretches Ta–O"}, {"frequency_cm-1": 501, "symmetry": "B3u (∥ a)", "relative_intensity": 0, "raman_active": false, "kinetic_energy": "O 99%"}, {"frequency_cm-1": 510, "symmetry": "B1g", "relative_intensity": null, "raman_active": true, "kinetic_energy": "O 97%"}, {"frequency_cm-1": 520, "symmetry": "B1g", "relative_intensity": null, "raman_active": true, "kinetic_energy": "O 91%", "motion": "stretches Ta–O"}, {"frequency_cm-1": 531, "symmetry": "B2u (∥ b)", "relative_intensity": 0, "raman_active": false, "kinetic_energy": "O 99%"}, {"frequency_cm-1": 536, "symmetry": "B2g", "relative_intensity": null, "raman_active": true, "kinetic_energy": "O 92%", "motion": "stretches Ta–O"}, {"frequency_cm-1": 549, "symmetry": "Au", "relative_intensity": null, "raman_active": false, "kinetic_energy": "O 93%", "motion": "stretches Ta–O"}, {"frequency_cm-1": 560, "symmetry": "Au", "relative_intensity": null, "raman_active": false, "kinetic_energy": "O 99%", "motion": "stretches Ta–O"}, {"frequency_cm-1": 565, "symmetry": "B2g", "relative_intensity": null, "raman_active": true, "kinetic_energy": "O 99%", "motion": "stretches Ta–O"}, {"frequency_cm-1": 575, "symmetry": "B3g", "relative_intensity": null, "raman_active": true, "kinetic_energy": "O 100%", "motion": "stretches Ta–O"}, {"frequency_cm-1": 577, "symmetry": "B2u (∥ b)", "relative_intensity": 64, "raman_active": false, "kinetic_energy": "O 100%", "motion": "stretches Ta–O"}, {"frequency_cm-1": 579, "symmetry": "Ag", "relative_intensity": null, "raman_active": true, "kinetic_energy": "O 100%", "motion": "stretches Ta–O"}, {"frequency_cm-1": 581, "symmetry": "B1u (∥ c)", "relative_intensity": 10, "raman_active": false, "kinetic_energy": "O 98%", "motion": "stretches Ta–O"}, {"frequency_cm-1": 582, "symmetry": "Au", "relative_intensity": null, "raman_active": false, "kinetic_energy": "O 100%", "motion": "stretches Ta–O"}, {"frequency_cm-1": 593, "symmetry": "B1u (∥ c)", "relative_intensity": 17, "raman_active": false, "kinetic_energy": "O 97%", "motion": "stretches Ta–O"}, {"frequency_cm-1": 594, "symmetry": "B1g", "relative_intensity": null, "raman_active": true, "kinetic_energy": "O 99%", "motion": "stretches Ta–O"}, {"frequency_cm-1": 594, "symmetry": "Ag", "relative_intensity": null, "raman_active": true, "kinetic_energy": "O 99%", "motion": "stretches Ta–O"}, {"frequency_cm-1": 594, "symmetry": "B2u (∥ b)", "relative_intensity": 0, "raman_active": false, "kinetic_energy": "O 99%", "motion": "stretches Ta–O"}, {"frequency_cm-1": 605, "symmetry": "B1g", "relative_intensity": null, "raman_active": true, "kinetic_energy": "O 99%", "motion": "stretches Ta–O"}, {"frequency_cm-1": 605, "symmetry": "B3u (∥ a)", "relative_intensity": 46, "raman_active": false, "kinetic_energy": "O 99%", "motion": "stretches Ta–O"}, {"frequency_cm-1": 607, "symmetry": "B2g", "relative_intensity": null, "raman_active": true, "kinetic_energy": "O 100%", "motion": "stretches Ta–O"}, {"frequency_cm-1": 614, "symmetry": "B3u (∥ a)", "relative_intensity": 0, "raman_active": false, "kinetic_energy": "O 98%", "motion": "stretches Ta–O"}, {"frequency_cm-1": 659, "symmetry": "B1u (∥ c)", "relative_intensity": 0, "raman_active": false, "kinetic_energy": "O 99%", "motion": "stretches Ta–O"}, {"frequency_cm-1": 659, "symmetry": "B3g", "relative_intensity": null, "raman_active": true, "kinetic_energy": "O 99%", "motion": "stretches Ta–O"}, {"frequency_cm-1": 687, "symmetry": "B3g", "relative_intensity": null, "raman_active": true, "kinetic_energy": "O 88%", "motion": "stretches Ta–O"}, {"frequency_cm-1": 704, "symmetry": "Ag", "relative_intensity": null, "raman_active": true, "kinetic_energy": "O 100%", "motion": "stretches Ta–O"}, {"frequency_cm-1": 720, "symmetry": "B2u (∥ b)", "relative_intensity": 0, "raman_active": false, "kinetic_energy": "O 99%", "motion": "stretches Ta–O"}, {"frequency_cm-1": 855, "symmetry": "Au", "relative_intensity": null, "raman_active": false, "kinetic_energy": "O 100%", "motion": "stretches Ta–O"}, {"frequency_cm-1": 858, "symmetry": "B2g", "relative_intensity": null, "raman_active": true, "kinetic_energy": "O 100%", "motion": "stretches Ta–O"}, {"frequency_cm-1": 877, "symmetry": "B1g", "relative_intensity": null, "raman_active": true, "kinetic_energy": "O 99%", "motion": "stretches Ta–O"}, {"frequency_cm-1": 877, "symmetry": "B3u (∥ a)", "relative_intensity": 0, "raman_active": false, "kinetic_energy": "O 99%", "motion": "stretches Ta–O"}, {"frequency_cm-1": 914, "symmetry": "B1u (∥ c)", "relative_intensity": 0, "raman_active": false, "kinetic_energy": "O 100%", "motion": "stretches Ta–O"}, {"frequency_cm-1": 914, "symmetry": "B3g", "relative_intensity": null, "raman_active": true, "kinetic_energy": "O 100%", "motion": "stretches Ta–O"}]}}, "ground_state": {"method": "r²SCAN", "program": "dft", "energy_above_hull_meV_per_atom": 19, "magnetic_order": "none"}, "notes_on_the_results": {"notes": ["No line or strength counts as a value, since the structure is unstable.", "The Born charges, as means over directions and each element's atoms, are 4.27 for La, 7.19 for Ta and −2.87 for O. A line's dipole needn't follow from the mean Born charges, since their principal values run from −5.99 to −1.23 for O.", "An imaginary frequency means that in r²SCAN the crystal would distort along that vibration. Moving the atoms along the vibration at 89i cm⁻¹ would lower the space group to P2_12_12_1.", "The remaining notes are on the crystal's structure and ground state.", "The crystal's structure is within 0.1 Å of space group Pbcm.", "The crystal lies 19 meV per atom above another structure of this formula, a measured one (COD 1528966) in space group P2_1/c."]}, "run_times": {"this_property": ["r²SCAN DFPT Γ-point phonons, permittivity and Born charges with their ground state (48 atoms, 18 k-points, further k-points of its own for the field's response): 2.6 min on 16 vCPUs (AMD EPYC)."]}}